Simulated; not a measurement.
{"formula": "CaLa4Ir", "space_group": "P2_1/m", "property": "Bader charges", "method": {"name": "r²SCAN, with Bader's analysis of the density", "program": "our DFT code", "known_error": "In our tests on over 100 crystals, our DFT code's and VASP's mean charges of an element differed by 0.01 e in the median, and by about 0.3 e at most, in perchlorates, where our DFT code's match a calculation with all the electrons."}, "notes": ["Sites are numbered by element in the order of the structure's list, and are given only where an element's atoms differ by 0.05 e or more.", "A Bader charge is not an oxidation state: in a salt it's usually smaller, and in an alloy it also counts how the atoms share the space.", "Our own script averages the atoms' charges, and gives any maximum of the density on a bond between two like atoms of a non-metal or metalloid to those atoms.", "Electrons between the atoms, as in an electride, count as an atom's unless the density has a maximum there.", "The values leave out spin–orbit coupling.", "The remaining notes are on the crystal's structure and ground state.", "r²SCAN can give a metal moments that are too large, or that the real one lacks, and can choose the wrong order."], "caution": "The crystal's structure or ground state is in some doubt; see the notes after the results.", "values": {"mean_charges_e": {"Ca": 0.76, "La": 0.37, "Ir": -2.25}, "charges_of_unlike_sites_e": {"La1": 0.45, "La2": 0.07, "La3": 0.49}, "mean_basin_volumes_Å3": {"Ca": 27.9, "La": 39.5, "Ir": 33.6}}, "structure": {"cell": {"a": 6.351, "b": 7.438, "c": 9.512, "beta": 102.42}, "sites": [["Ca", "2e", 0.2161, 0.25, 0.4389], ["La", "2e", 0.1189, 0.25, 0.0522], ["La", "2e", 0.7912, 0.25, 0.6865], ["La", "4f", 0.36, 0.5113, 0.8013], ["Ir", "2e", 0.6603, 0.25, 0.9584]], "relaxed_in": "r²SCAN", "starting_structure": "a calculated one from the Alexandria database"}, "ground_state": {"method": "r²SCAN", "program": "our DFT code", "energy_above_hull_meV_per_atom": 68, "magnetic_order": "ferromagnetic", "kind_of_order_is_decided_in_this_method": false}, "notes_on_the_results": {"notes": ["The remaining notes are on the crystal's structure and ground state.", "The magnetic order is undecided, since a rougher run with opposed spins, which are slight within the atomic spheres, ended near or below parallel spins and wasn't followed up."]}, "run_times": {"this_property": ["Our DFT code, r²SCAN single point with Bader charges (12 atoms, 216 k-points, spin-polarised): 12 min on 16 vCPUs (AMD EPYC)."]}}